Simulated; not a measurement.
{"what": "Decomposition of SiCl3N(CH3)2 in the gas", "formula": "SiC2H6NCl3", "about": "The first step by which one uncharged molecule falls into two, in the gas, which competes with atomic layer deposition. Routes of several steps, chains of radicals, reactions between molecules and those on surfaces weren't searched, and any of them can be far faster. The molecule is a precursor, a co-reactant or a possible by-product of a cycle that deposits a conductor, and may never have been made. Formulas show which atoms are joined, and no multiple bonds.", "method": {"program": "The DFT code, in Gaussian basis sets, with all electrons and scalar relativity (X2C), but for the values that are marked as in plane waves.", "search": "The learned potential OrbMol-v2 searched each species' shapes, conformers and spins. It also ranked the breaking of every bond outside a ring, and the usual eliminations, in which an atom or group moves through a ring of up to six to another that then leaves. It sought the saddles of up to six with low products. DFT followed the loss of each ligand from a metal, and what the potential found likeliest of the rest. Retro-ene steps, those that break two bonds of a ring, and most within one alkyl group weren't searched.", "structures": "The lowest few forms of each low spin, and the saddles, were relaxed in PBE0-D3(BJ), which also gave the harmonic vibrations. That used x2c-TZVPPall on C and H, and the energies' basis on other atoms.", "energies": "Single points on those structures, each with a search for lower electronic states, in x2c-TZVPPall (quadruple zeta from K on) with added diffuse functions, and with no counterpoise correction. Open shells are unrestricted, and so is a singlet where that lowers it. Each species has the spin that is lowest in ωB97M-V, which is the main method, and a saddle has the molecule's. ωB97M(2) is a double hybrid, which can fail badly for a partly filled d shell.", "CCSD(T)": "On restricted Hartree–Fock orbitals, in x2c-TZVPPall, plus MP2's change on going to x2c-QZVPPall with added diffuse functions. Hf to Hg instead have cc-pwCVTZ-PP and cc-pwCVQZ-PP, with core potentials. The valence is correlated, with any shells just under it. It isn't extrapolated to a complete basis.", "plane_waves": "Four functionals that are used on metals' surfaces are shown for comparison, and enter no rate. They are PAW single points on the same structures and spins, with 10 Å or more between periodic images, and cutoffs centred on 510 or 570 eV. RPBE has no dispersion, and optB88-vdW is close kin to rev-vdW-DF2, so their agreement shows little.", "thermal_terms": "An ideal gas of rigid rotors with unscaled harmonic vibrations, in one conformer. The entropy of modes under about 100 cm⁻¹ is damped by Grimme's formula. All the methods share these terms, and the spin–orbit shift.", "charges_and_bond_orders": "Intrinsic charges come from the DFT code's own form of intrinsic atomic orbitals, and bond orders are Wiberg–Mayer indices in similar orbitals.", "rates": "A channel with a saddle has transition-state theory's rate, with no tunnelling. One without is a rough ceiling, as no path was calculated: the equilibrium constant, times the rate at which its products would rejoin at every collision of hard spheres 5 Å across. That ceiling and kT/h cap every channel. A barrier to rejoining, a change of spin or the need to line up can make the real rate lower by powers of ten. Each is then slowed to 100 Pa of N2 by Lindemann and Hinshelwood's formula, with strong collisions and harmonic states. They're forward rates alone, and an error of 10 kJ/mol changes one 8-fold at 300 °C. The shared entropies' error can be tenfold too, and isn't in the spread."}, "check_against_measurements": "On 36 measured main-group bond enthalpies (nearly all to H, halogens or alkyls, and none of them to Ga or In), ωB97M-V is off by a mean of 10 kJ/mol (3.1%), and passes the marks that were set beforehand. A check on 9 measured activation energies (of β-hydride elimination from alkyls of B, Al and Ga, and of the decay of SiH4, Si2H6 and GeH4) missed its marks, as only 5 gave a saddle in PBE0. With ωB97M-V added for such saddles, 9 of the same cases give one, and ωB97M-V is off by a mean of 10 kJ/mol (6.3%), and most on Si2H6, whose saddle lies under its products. Its changes between like molecules are 83% off, and too few are clear for a verdict. Against 5 measured rates of silanes' and aluminium alkyls' eliminations at high pressure, the rates were off by a mean factor of 18.1 in ωB97M-V, 19.8 in PBE0-D3(BJ) and 86.0 in r²SCAN-D4. As free-energy barriers, in ωB97M-V, 8 differences between them of over 0.2 eV (0.68 on average) were 29% off, and 100% had the right sign. So ωB97M-V missed our pass mark (tenfold, with differences under 50% off and 85% right in sign). No transition metal's rate was checked, nor the slowing at low pressure.", "searched": {"starts_of_the_molecule": 16, "channels_ranked_by_the_learned_potential": 7, "saddles_sought": 1, "saddles_that_it_found": 1}, "channels": [{"reaction": "SiCl3N(CH3)2 → SiCl3NCH3 + CH3", "how": "a covalent bond breaks", "products_less_the_molecule": {"enthalpy_at_298_K_kJ_per_mol": {"ωB97M-V": 366.1, "PBE0-D3(BJ)": 355.2, "r²SCAN-D4": 325.7, "ωB97M(2)": 373.4, "CCSD(T)": 366.3}, "agreement": "They agree on its sign, and span 48 kJ/mol, or 13% of ωB97M-V's.", "the_same_in_plane_waves": {"rev-vdW-DF2": 354.3, "r²SCAN+rVV10": 328.1, "optB88-vdW": 345.7, "RPBE": 307.6}, "PBE0-D3(BJ)_entropy_at_298_K_and_1_bar_J_per_mol_K": 178}, "ceiling_on_the_forward_rate_at_300_°C": {"log10_per_s_in_100_Pa_of_N2": {"ωB97M-V": -14.0, "PBE0-D3(BJ)": -13.0, "r²SCAN-D4": -10.3, "ωB97M(2)": -14.7, "CCSD(T)": -14.0}, "in_ωB97M-V": {"at_high_pressure": {"log10_per_s": -14.0, "Arrhenius_energy_kJ_per_mol": 366, "log10_of_the_prefactor_per_s": 19.3}, "log10_of_the_share_of_10_Pa_of_this_reactant_that_this_step_alone_would_split_at_equilibrium": -10.0}}}, {"reaction": "SiCl3N(CH3)2 → CH3NCH2 + SiHCl3", "how": "H moves from C to Si through a ring of 4 atoms, and the bond between that Si and N breaks", "products_less_the_molecule": {"enthalpy_at_298_K_kJ_per_mol": {"ωB97M-V": 169.4, "PBE0-D3(BJ)": 176.5, "r²SCAN-D4": 168.9, "ωB97M(2)": 169.1, "CCSD(T)": 164.2}, "agreement": "They agree on its sign, and span 12 kJ/mol, or 7% of ωB97M-V's.", "the_same_in_plane_waves": {"rev-vdW-DF2": 154.5, "r²SCAN+rVV10": 172.5, "optB88-vdW": 153.6, "RPBE": 114.5}, "PBE0-D3(BJ)_entropy_at_298_K_and_1_bar_J_per_mol_K": 162}, "saddle": {"notes": "It's the lowest of 16 tries with the learned potential, refined in PBE0-D3(BJ). Only the potential's own saddle, which lies close by, was followed downhill to both sides.", "over_the_molecule": {"enthalpy_at_298_K_kJ_per_mol": {"ωB97M-V": 318.7, "PBE0-D3(BJ)": 308.9, "r²SCAN-D4": 300.8, "ωB97M(2)": 323.7, "CCSD(T)": 322.8}, "agreement": "They agree on its sign, and span 23 kJ/mol, or 7% of ωB97M-V's.", "the_same_in_plane_waves": {"rev-vdW-DF2": 282.1, "r²SCAN+rVV10": 301.2, "optB88-vdW": 284.1, "RPBE": 284.0}, "PBE0-D3(BJ)_entropy_at_298_K_and_1_bar_J_per_mol_K": -2}, "in_PBE0-D3(BJ)": {"imaginary_wavenumber_cm⁻¹": 833, "breaking": [{"bond": "C–H", "length_Å": 1.828, "PBE0_order": 0.24}, {"bond": "Si–N", "length_Å": 1.814, "PBE0_order": 0.6}], "forming": [{"bond": "Si–H", "length_Å": 1.633, "PBE0_order": 0.51}], "atoms_Å": "C 0.000 0.000 0.000; H -0.063 0.721 0.805; H 1.411 -0.421 1.084; H 0.157 0.403 -1.004; N -0.457 -1.222 0.151; C -0.938 -2.034 -0.943; H -1.970 -2.331 -0.752; H -0.904 -1.460 -1.871; H -0.337 -2.938 -1.044; Si 0.594 -1.765 1.526; Cl -0.539 -3.493 1.986; Cl 0.409 -0.887 3.404; Cl 2.227 -2.768 0.735"}}, "forward_rate_at_300_°C": {"log10_per_s_in_100_Pa_of_N2": {"ωB97M-V": -16.2, "PBE0-D3(BJ)": -15.3, "r²SCAN-D4": -14.5, "ωB97M(2)": -16.6, "CCSD(T)": -16.5}, "in_ωB97M-V": {"at_high_pressure": {"log10_per_s": -16.2, "Arrhenius_energy_kJ_per_mol": 321, "log10_of_the_prefactor_per_s": 13.1}, "log10_of_the_share_of_10_Pa_of_this_reactant_that_this_step_alone_would_split_at_equilibrium": -1.4}}}, {"reaction": "SiCl3N(CH3)2 → SiCl3N(CH2)(CH3) + H", "how": "a covalent bond breaks", "products_less_the_molecule": {"enthalpy_at_298_K_kJ_per_mol": {"ωB97M-V": 390.2, "PBE0-D3(BJ)": 377.4, "r²SCAN-D4": 371.7, "ωB97M(2)": 393.6, "CCSD(T)": 393.1}, "agreement": "They agree on its sign, and span 22 kJ/mol, or 6% of ωB97M-V's.", "the_same_in_plane_waves": {"rev-vdW-DF2": 384.5, "r²SCAN+rVV10": 371.8, "optB88-vdW": 381.5, "RPBE": 363.4}, "PBE0-D3(BJ)_entropy_at_298_K_and_1_bar_J_per_mol_K": 133}, "ceiling_on_the_forward_rate_at_300_°C": {"log10_per_s_in_100_Pa_of_N2": {"ωB97M-V": -17.9, "PBE0-D3(BJ)": -16.7, "r²SCAN-D4": -16.2, "ωB97M(2)": -18.2, "CCSD(T)": -18.1}, "in_ωB97M-V": {"at_high_pressure": {"log10_per_s": -17.9, "Arrhenius_energy_kJ_per_mol": 394, "log10_of_the_prefactor_per_s": 18.0}, "log10_of_the_share_of_10_Pa_of_this_reactant_that_this_step_alone_would_split_at_equilibrium": -12.2}}}], "these_channels_together": {"conditions": "10 Pa of the vapour in 100 Pa of N2. In ωB97M-V at 300 °C the fastest is SiCl3N(CH3)2 → SiCl3NCH3 + CH3, which has only a ceiling. It's for single molecules, with no oligomer counted.", "fastest_of_them_at_300_°C": "the same in every method", "log10_of_the_ceiling_on_the_forward_rate_per_s": {"100 °C": {"ωB97M-V": -31.6, "PBE0-D3(BJ)": -30.1, "r²SCAN-D4": -26.2, "ωB97M(2)": -32.4, "CCSD(T)": -31.8}, "200 °C": {"ωB97M-V": -21.0, "PBE0-D3(BJ)": -19.8, "r²SCAN-D4": -16.6, "ωB97M(2)": -21.8, "CCSD(T)": -21.1}, "300 °C": {"ωB97M-V": -14.0, "PBE0-D3(BJ)": -13.0, "r²SCAN-D4": -10.3, "ωB97M(2)": -14.7, "CCSD(T)": -14.0}, "400 °C": {"ωB97M-V": -9.1, "PBE0-D3(BJ)": -8.2, "r²SCAN-D4": -5.9, "ωB97M(2)": -9.6, "CCSD(T)": -9.1}}, "spread_across_methods_in_powers_of_ten": {"100 °C": 6.2, "200 °C": 5.2, "300 °C": 4.3, "400 °C": 3.7}, "°C_at_which_the_ceiling_on_the_forward_rate_reaches_0.01_per_s": {"ωB97M-V": 625, "PBE0-D3(BJ)": 595, "r²SCAN-D4": 525, "ωB97M(2)": 640, "CCSD(T)": 625}, "°C_at_which_SiCl3N(CH3)2 → SiCl3NCH3 + CH3_alone_would_split_1%_of_10_Pa_of_its_reactant_at_equilibrium": {"ωB97M-V": "over 800", "PBE0-D3(BJ)": 790, "r²SCAN-D4": 705, "ωB97M(2)": "over 800", "CCSD(T)": "over 800"}}, "species": [{"species": "SiCl3N(CH3)2", "spin_in_ωB97M-V": "singlet", "in_PBE0-D3(BJ)": {"bond_lengths_Å": {"C–H": [1.09, 1.1], "C–N": [1.45], "Si–N": [1.69], "Si–Cl": [2.04, 2.05]}, "dipole_moment_D": 2.53, "highest_filled_level_eV": -7.22, "orbital_gap_eV": 6.89, "zero_point_energy_kJ_per_mol": 233.0, "entropy_at_298_K_J_per_mol_K": 412, "atoms_Å": "C 0.000 0.000 0.000; H 0.334 0.527 0.893; H 0.858 -0.122 -0.672; H -0.741 0.628 -0.504; N -0.595 -1.275 0.346; C -1.104 -1.995 -0.803; H -1.578 -2.927 -0.498; H -1.855 -1.387 -1.315; H -0.308 -2.230 -1.520; Si -0.186 -2.067 1.776; Cl -1.564 -3.506 2.189; Cl -0.117 -0.733 3.312; Cl 1.640 -2.996 1.719"}}, {"species": "CH3", "spin_in_ωB97M-V": "doublet", "in_PBE0-D3(BJ)": {"bond_lengths_Å": {"C–H": [1.08]}, "atoms_Å": "C 0.000 0.000 0.000; H 0.208 0.568 0.894; H -0.318 -1.029 0.076; H 0.110 0.460 -0.970"}}, {"species": "SiCl3NCH3", "spin_in_ωB97M-V": "doublet", "in_PBE0-D3(BJ)": {"bond_lengths_Å": {"C–H": [1.09, 1.1], "C–N": [1.42], "Si–N": [1.71], "Si–Cl": [2.02, 2.03, 2.04]}, "atoms_Å": "C 0.000 0.000 0.000; H -0.267 -1.058 -0.161; H 0.233 0.421 -0.980; H 0.895 -0.013 0.635; N -1.116 0.649 0.580; Si -1.533 0.576 2.239; Cl -1.922 2.460 2.868; Cl -3.200 -0.571 2.392; Cl -0.081 -0.216 3.438"}}, {"species": "SiCl3N(CH2)(CH3)", "spin_in_ωB97M-V": "doublet", "in_PBE0-D3(BJ)": {"bond_lengths_Å": {"C–H": [1.08, 1.09], "C–N": [1.38, 1.45], "Si–N": [1.7], "Si–Cl": [2.03, 2.04]}, "atoms_Å": "C 0.000 0.000 0.000; H -0.663 -0.388 -0.758; H 0.357 -0.617 0.807; N 0.131 1.373 0.092; C -0.432 2.145 -1.003; H 0.052 1.886 -1.948; H -1.504 1.948 -1.086; H -0.299 3.213 -0.829; Si 1.123 2.178 1.218; Cl 1.615 0.923 2.730; Cl 0.149 3.801 1.966; Cl 2.837 2.876 0.360"}}, {"species": "H", "spin_in_ωB97M-V": "doublet"}, {"species": "CH3NCH2", "spin_in_ωB97M-V": "singlet", "in_PBE0-D3(BJ)": {"bond_lengths_Å": {"C–H": [1.09, 1.1], "C–N": [1.26, 1.44]}, "atoms_Å": "C 0.000 0.000 0.000; H 0.490 0.944 -0.275; H -1.029 0.052 0.350; N 0.572 -1.117 -0.072; C 1.933 -1.149 -0.540; H 2.561 -1.608 0.227; H 1.991 -1.792 -1.421; H 2.336 -0.158 -0.790"}}, {"species": "SiHCl3", "spin_in_ωB97M-V": "singlet", "in_PBE0-D3(BJ)": {"bond_lengths_Å": {"Si–Cl": [2.03], "Si–H": [1.47]}, "atoms_Å": "Cl 0.000 0.000 0.000; Si 0.128 -0.634 -1.925; H -1.222 -0.809 -2.472; Cl 1.119 -2.404 -1.990; Cl 1.131 0.745 -3.026"}}], "relaxed_again_in_plane_waves": {"method": "From the same search, relaxed in rev-vdW-DF2 with the spin held, and with vibrations by finite differences. Its entropy is harmonic, at 1 bar, with softer modes raised to 50 cm⁻¹.", "species": [{"species": "SiCl3N(CH3)2", "in_rev-vdW-DF2": {"spin": "singlet", "entropy_at_298_K_J_per_mol_K": 421, "wavenumbers_cm⁻¹_(imaginary_as_negative)": "29 80 140 158 182 196 206 211 303 320 347 437 555 593 705 987 1058 1085 1131 1151 1281 1401 1427 1432 1443 1452 1474 2895 2898 2948 2955 3036 3037"}}]}, "run_times": ["search over shapes, conformers and spins, with the learned potential OrbMol-v2, 6 runs (4 to 13 atoms): 14 to 67 s each on 4 vCPUs (AMD EPYC, Intel Xeon).", "rev-vdW-DF2 relaxations and vibrations in plane waves, in the DFT code (13 atoms): 1,143 s on 8 vCPUs (AMD EPYC).", "single points in four functionals in plane waves, in the DFT code, 9 runs (1 to 13 atoms): 64 to 174 s each on 8 vCPUs (AMD EPYC).", "PBE0-D3(BJ) relaxations and vibrations, in the DFT code, 2 runs (12 to 13 atoms): 74 to 151 s each on 8 vCPUs (AMD EPYC).", "single points in four functionals, with PBE0's charges and bond orders, in the DFT code, 3 runs (12 to 13 atoms): 43 to 70 s each on 8 vCPUs (AMD EPYC).", "survey of the ways to fall apart, with the learned potential OrbMol-v2 (13 atoms): 29 s on 4 vCPUs (AMD EPYC).", "CCSD(T) in a triple-zeta basis, and MP2 in a quadruple-zeta one, in the DFT code, 4 runs (9 to 13 atoms): 59 to 435 s each on 16 vCPUs (AMD EPYC).", "PBE0-D3(BJ) relaxations and vibrations, in the DFT code, 5 runs (1 to 9 atoms): 3 to 252 s each on 4 vCPUs (AMD EPYC).", "single points in four functionals, with PBE0's charges and bond orders, in the DFT code, 5 runs (1 to 9 atoms): 4 to 89 s each on 4 vCPUs (AMD EPYC).", "CCSD(T) in a triple-zeta basis, and MP2 in a quadruple-zeta one, in the DFT code, 2 runs (1 to 4 atoms): 2 to 4 s each on 4 vCPUs (AMD EPYC).", "search for a saddle point, with the learned potential OrbMol-v2 (13 atoms): 150 s on 4 vCPUs (Intel Xeon).", "CCSD(T) in a triple-zeta basis, and MP2 in a quadruple-zeta one, in the DFT code, 2 runs (5 to 8 atoms): 9 to 12 s each on 8 vCPUs (AMD EPYC).", "PBE0-D3(BJ) saddle search and vibrations, in the DFT code (13 atoms): 91 s on 8 vCPUs (AMD EPYC)."]}